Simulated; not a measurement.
{"formula": "Ag3VO4", "space_group": "C2/c", "property": "relaxed structure and ground state", "method": {"name": "HSEsol", "program": "dft", "in_general": "The crystal is relaxed with density functional theory in a plane-wave PAW code, using HSEsol, a hybrid of PBEsol with a quarter of exact exchange at short range, with spin. DFT starts from a learned potential's guess (PET-MAD or PET-OMat) where that lies near the starting structure, and from the starting structure too where the guess goes far. A few collinear magnetic orders are tried wherever a moment survives, and the relaxation keeps the starting symmetry unless such an order lowers it. All this is at 0 K, for perfectly ordered crystals, without zero-point energy, spin–orbit coupling, a Hubbard U or long-range dispersion forces. Here r²SCAN relaxes each crystal first and searches its magnetic orders. HSEsol then relaxes it again on a coarser k-mesh, and its energy is corrected to the usual mesh by the change that r²SCAN shows between the two. In HSE06, where we tested it, that leaves an error of about 2 meV per atom in an insulator, and up to 20 in a metal. Where both functionals give a crystal no moments and a gap of over 0.15 eV, and r²SCAN shows that the coarser mesh displaces its structure, that is corrected in the same way.", "caveats": ["HSEsol keeps HSE06's screening length, which HSE06's authors chose partly by its agreement with 13 solids' measured band gaps, and this crystal may have been among them."]}, "values": {"volume_Å3_per_atom": 14.28, "density_g_per_cm3": 6.38, "formation_energy_eV_per_atom": -1.154, "band_gap_eV": 2.11, "least_direct_gap_eV": 2.46, "magnetic_order": "none"}, "structure": {"cell": {"a": 10.212, "b": 4.948, "c": 10.092, "beta": 116.38}, "sites": [["Ag", "4a", 0, 0, 0], ["Ag", "8f", 0.2398, 0.4587, 0.0973], ["V", "4e", 0, 0.536, 0.25], ["O", "8f", 0.0925, 0.3345, 0.3986], ["O", "8f", 0.1176, 0.2665, 0.7133]], "relaxed_in": "HSEsol", "starting_structure": "a measured one from the Crystallography Open Database", "before_relaxation": {"space_group": "C2/c", "cell": {"a": 10.177, "b": 4.979, "c": 10.215, "beta": 115.69}, "sites": [["Ag", "4a", 0, 0, 0], ["Ag", "8f", 0.2398, 0.4592, 0.0977], ["V", "4e", 0, 0.5362, 0.25], ["O", "8f", 0.0936, 0.3343, 0.3973], ["O", "8f", 0.1185, 0.2639, 0.7107]]}}, "measured": ["Measured at 100 K: a = 10.177 Å, b = 4.979 Å, c = 10.215 Å and β = 115.69° (Cloet et al., Chemistry of Materials, 2012; COD 4001677). The relaxed volume is 2.1% smaller. In the measured cell, the relaxed fractional coordinates put every atom within 0.04 Å of its measured place."], "notes_on_the_results": {"notes": ["Relaxed Ag₃VO₄: space group C2/c, 16 atoms in the primitive cell, 14.28 Å³ per atom, 6.38 g/cm³", "Neighbours: Ag1 has 4 O at 2.35 Å and 4 Ag (2 at 3.16 and 2 at 3.22 Å) [AgO₄ square, angles 82 to 98°]. Ag2 has 4 O (2 at 2.13 to 2.16 and 2 at 2.46 to 2.52 Å, the nearest two 177° apart) and 3 Ag (1 at 2.92, 1 at 3.16 and 1 at 3.22 Å) [AgO₄, with angles of 82 to 177°]. V has 4 O (2 at 1.70 and 2 at 1.71 Å) [VO₄ tetrahedron]. O1 has 1 V at 1.70 Å and 3 Ag (1 at 2.16, 1 at 2.35 and 1 at 2.52 Å). O2 has 1 V at 1.71 Å and 3 Ag (1 at 2.13, 1 at 2.35 and 1 at 2.46 Å). The shortest Ag–V distance is 3.19 Å.", "Formation energy: −1.154 eV per atom, from fcc Ag (space group Fm-3m), bcc V (space group Im-3m, ferromagnetic in the lowest state that our search found in HSEsol, unlike the real metal) and O₂ molecules.", "Magnetism: no moments. No lower state with moments came from a search in r²SCAN.", "r²SCAN had relaxed the crystal to 14.45 Å³ per atom.", "Band gap (HSEsol): 2.11 eV, indirect, from a point near k = (0, 0.57, 0) to a point near k = (0, 0.17, 0). The least direct gap is 2.46 eV, at a point near k = (0, 0.3, 0). On this structure r²SCAN's gap is 1.28 eV, and its least direct gap is 1.55 eV. Here k is in the reciprocal axes of the conventional cell."]}, "run_times": {"this_calculation": ["r²SCAN single point, 4 runs (16 atoms): from 9 s (30 k-points, light settings) to 18 s (50 k-points, spin-polarised) on 4 vCPUs, summing to 50 s.", "r²SCAN single point, 2 runs (16 atoms, 192 k-points): 9 to 10 s each on 16 vCPUs.", "r²SCAN relaxation (16 atoms, 50 k-points, 7 steps): 11 s on 16 vCPUs (AMD EPYC).", "HSEsol relaxation (16 atoms, 24 k-points, 6 steps): 4.3 min on 16 vCPUs (Intel Xeon).", "r²SCAN single point with band energies (16 atoms, 50 k-points, bands at 99 k-points): 10 s on 16 vCPUs (Intel Xeon).", "r²SCAN single point with band energies, 2 runs (16 atoms, 50 k-points): 16 s (bands at 15 k-points) and 18 s (bands at 27 k-points) on 4 vCPUs (Intel Xeon).", "HSEsol single point with band energies (16 atoms, 64 k-points, bands at 3 k-points): 2.1 min on 16 vCPUs (Intel Xeon).", "Together these used 2.0 vCPU-hours."]}}